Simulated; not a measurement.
{"material": "amorphous Hf₄₀Si₃₆Al₂₄ oxynitride with 45% N", "family": "amorphous high-κ oxides", "design": {"base": "Al", "second": "Si", "second_percent": 36, "third": "Hf", "third_percent": 40, "fourth": null, "fourth_percent": 0, "nitrogen": 45}, "nominal_atomic_percent": {"Al": 9.47, "Hf": 15.78, "N": 27.25, "O": 33.3, "Si": 14.2}, "method": "The learned potential PET-MAD-S 1.6 cooled 6 melts of about 101 atoms (starting temperature 3700 to 4500 K) at 81 to 98 K/ps, with its pressure corrected to DFT's, to 45% of their starting temperature, and then to 300 K in a few ps. r²SCAN+rVV10 then relaxed each glass's atoms and volume at 0 K. Springs kept the hot anions from pairing. So fast a quench leaves more disorder than a real glass has, and the composition may really crystallise or unmix. VASP then calculated the cells in r²SCAN+rVV10 at one k-point, without spin. A cell counts as relaxed if no force is over 0.15 eV/Å. A learned potential proposes how the ions follow a strain or a field, and directions in which it slides are pinned. That can leave one cell's modulus a fifth too high. The moduli are Voigt's averages, an upper bound. Neighbours are counted within 1.32 times the cation's usual distance to its three nearest anions, and their means are over the cations. The mean bond length averages each kind of bond's median. The formation energy is from the elements' crystals and molecules, whose runs had their own cutoff and k-meshes, with no correction. The electrons' responses are plain r²SCAN's. The spectrum is of independent electrons on a finer mesh, with the empty bands raised by HSE06's shift. Tauc's line is fitted where α is 30,000 to 200,000 per cm, and no gap is given where it ends well below the cells' lowest transitions. The index is at 633 nm, from ε∞ in a finite field, with that spectrum's dispersion.", "check_against_measurements": {"summary": "Against measurements on dense films and bulk glasses of oxides and oxynitrides, this method's mean error, and its root-mean-square error in a change, were: density 1% low and 5% (45 cases); Young's modulus 18% low and 21% (29 cases); index 1% high and 3% (34 cases); dielectric constant κ 3% low and 37% (76 cases); Tauc gap 13% low and 23% (31 cases, and 1 with no value). Over amorphous materials of all sorts, they were 1% high and 2% for 50 bond lengths, and 1% high and 13% for 53 coordination numbers. No formation energy or thermal conductivity was compared.", "properties": {"density": {"bar": "met", "least_change_taken_as_resolved": "12%"}, "Young's modulus": {"bar": "missed, with an error in a change of 21% (23% among films), against a bar of 11% and 64% for predicting no change", "least_change_taken_as_resolved": "26%"}, "refractive index": {"bar": "missed, with an error in a change of 4.1% among films, against a bar of 3.5% and 19% for predicting no change", "least_change_taken_as_resolved": "7%"}, "dielectric constant κ": {"bar": "missed, with an error in a change of 37% (45% among films), against a bar of 15% and 90% for predicting no change", "least_change_taken_as_resolved": "57%"}, "Tauc gap": {"bar": "missed, with an error in a change of 23%, against a bar of 9% and 39% for predicting no change", "least_change_taken_as_resolved": "26%"}, "mean bond length": {"bar": "missed, with an error in a change of 2.7% among films, against a bar of 2% and 22% for predicting no change", "least_change_taken_as_resolved": "4%"}, "mean coordination number": {"bar": "missed, with an error in a change of 13% (15% among films), against a bar of 10% and 69% for predicting no change", "least_change_taken_as_resolved": "17%"}}}, "density_g_per_cm3": {"mean": 6.131, "standard_error": 0.053, "cells": 6}, "youngs_modulus_gpa": {"mean": 158.69, "standard_error": 5.414, "cells": 6}, "refractive_index": {"mean": 2.084, "standard_error": 0.009, "cells": 4}, "static_dielectric_constant": {"mean": 13.65, "standard_error": 0.462, "cells": 4}, "tauc_gap_ev": {"mean": 3.961, "standard_error": 0.104, "cells": 4}, "mean_coordination": {"mean": 4.849, "standard_error": 0.05, "cells": 6}, "mean_bond_length_angstrom": {"mean": 1.944, "standard_error": 0.006, "cells": 6}, "formation_energy_ev_per_atom": {"mean": -2.398, "standard_error": 0.003, "cells": 6}, "reuss_lower_bound_on_youngs_modulus_gpa": 148.687, "neighbours": {"Al": {"N": {"number": 1.947, "median_distance_angstrom": 1.892}, "O": {"number": 2.421, "median_distance_angstrom": 1.819}}, "Hf": {"N": {"number": 2.844, "median_distance_angstrom": 2.149}, "O": {"number": 3.052, "median_distance_angstrom": 2.133}}, "N": {"Al": {"number": 0.673, "median_distance_angstrom": 1.892}, "Hf": {"number": 1.655, "median_distance_angstrom": 2.149}, "Si": {"number": 1.2, "median_distance_angstrom": 1.714}}, "O": {"Al": {"number": 0.683, "median_distance_angstrom": 1.819}, "Hf": {"number": 1.45, "median_distance_angstrom": 2.133}, "Si": {"number": 0.723, "median_distance_angstrom": 1.654}}, "Si": {"N": {"number": 2.302, "median_distance_angstrom": 1.714}, "O": {"number": 1.698, "median_distance_angstrom": 1.654}}}, "spectrum": {"note": "Near and below the gap it includes the defect states that so fast a quench leaves.", "photon_energy_ev": [3.0, 3.5, 4.0, 4.5, 5.0, 5.5, 6.0, 6.5, 7.0], "epsilon_2": [0.0, 0.006, 0.038, 0.316, 0.801, 1.63, 2.45, 3.129, 3.657]}, "notes_on_the_results": {"remarks": ["HSE06's highest filled and lowest empty levels at Γ, which may be a defect's, lie 4.04, 3.83, 3.39, 3.75 eV apart in the cells. It puts the six levels on each side of the gap 0.90 eV further apart, on average, than r²SCAN does.", "Tauc's line is fitted to the cells' mean r²SCAN spectrum of independent electrons, raised by that much, where α is 30,000 to 200,000 cm⁻¹. α first reaches 10,000 cm⁻¹ at 4.25 eV and 100,000 cm⁻¹ at 5.15 eV.", "The cells' own indices are 2.083, 2.062, 2.105, 2.086, and those cells' mean density is 6.144 g/cm³."]}, "run_times": ["melt and quench on the learned potential PET-MAD-S 1.6 (with VASP's single points, to correct its pressure), 6 runs (99 to 104 atoms): 3,444 to 11,661 s each on 4 vCPUs (AMD EPYC, Intel Xeon).", "r²SCAN+rVV10 relaxation in VASP, 6 runs (99 to 104 atoms): 190 to 596 s each on 16 vCPUs (AMD EPYC, Intel Xeon).", "r²SCAN response to a field in VASP, 4 runs (99 to 104 atoms): 1,277 to 1,743 s each on 16 vCPUs (AMD EPYC).", "r²SCAN+rVV10 force constants in VASP, 4 runs (99 to 104 atoms): 533 to 805 s each on 16 vCPUs (AMD EPYC).", "r²SCAN+rVV10 elastic constants in VASP, 6 runs (99 to 104 atoms): 571 to 1,376 s each on 16 vCPUs (AMD EPYC, Intel Xeon).", "HSE06 levels in VASP, 4 runs (99 to 104 atoms): 117 to 164 s each on 16 vCPUs (AMD EPYC, Intel Xeon).", "r²SCAN optical spectrum in VASP, 4 runs (99 to 104 atoms): 472 to 1,000 s each on 16 vCPUs (AMD EPYC, Intel Xeon)."]}